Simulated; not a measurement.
{"formula": "Ni2PdCu6", "space_group": "P-6m2", "property": "Bader charges", "method": {"name": "r²SCAN, with Bader's analysis of the density", "program": "our DFT code", "known_error": "In our tests on over 100 crystals, our DFT code's and VASP's mean charges of an element differed by 0.01 e in the median, and by about 0.3 e at most, in perchlorates, where our DFT code's match a calculation with all the electrons."}, "notes": ["Sites are numbered by element in the order of the structure's list, and are given only where an element's atoms differ by 0.05 e or more.", "A Bader charge is not an oxidation state: in a salt it's usually smaller, and in an alloy it also counts how the atoms share the space.", "Our own script averages the atoms' charges, and gives any maximum of the density on a bond between two like atoms of a non-metal or metalloid to those atoms.", "Electrons between the atoms, as in an electride, count as an atom's unless the density has a maximum there."], "caution": "The crystal's structure or ground state is in some doubt; see the notes after the results.", "structure": {"cell": {"a": 2.545, "c": 19.01}, "sites": [["Ni", "2g", 0, 0, 0.3316], ["Pd", "1c", "1/3", "2/3", 0], ["Cu", "2g", 0, 0, 0.1176], ["Cu", "2h", "1/3", "2/3", 0.2254], ["Cu", "2h", "1/3", "2/3", 0.4372]], "relaxed_in": "r²SCAN", "starting_structure": "a calculated one from the Alexandria database"}, "values": {"mean_charges_e": {"Ni": -0.05, "Pd": -0.18, "Cu": 0.05}, "charges_of_unlike_sites_e": {"Cu1": 0.09, "Cu2": 0.03, "Cu3": 0.02}, "mean_basin_volumes_Å3": {"Ni": 11.5, "Pd": 14.0, "Cu": 11.6}}, "ground_state": {"method": "r²SCAN", "program": "our DFT code", "energy_above_hull_meV_per_atom": 120, "magnetic_order": "ferromagnetic", "kind_of_order_is_decided_in_this_method": false}, "notes_on_the_results": {"notes": ["The remaining notes are on the crystal's structure and ground state.", "The magnetic order is undecided, since the lowest states are too close to rank with confidence. DFT often gives a metal weak moments that the real one lacks, so this one's may not be real."]}, "run_times": {"this_property": ["Our DFT code, r²SCAN single point with Bader charges (9 atoms, 1,083 k-points, spin-polarised): 4.5 min on 4 vCPUs (Intel Xeon)."]}}